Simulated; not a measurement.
{"subject": "Diffusion of one Ru adatom on two layers of pseudomorphic Ag on Pt(111)", "series": ["Adatoms on two layers of pseudomorphic Ag on Pt(111), in which the adatom changes", "Ru adatoms on Pt(111), with a pseudomorphic cap beneath them, in which the cap changes"], "substrate": "The cell has Ag₃₂Pt₄₈ and one adatom, in 11.08 × 11.08 Å at 60°, and is 24.6 Å high. It was cut from the fcc crystal (a = 3.918 Å in PBEsol), with close-packed rows along x, and its lowest 32 atoms are held. The added element's arrangement is a chosen model, begun on the sites that continue the metal's own stacking, and wasn't compared with others, such as mixed, clustered or misfitted ones. The clean slab was relaxed in each semilocal method, also from one random shake, which found nothing lower by over 0.02 eV. No other reconstruction was tried, whatever the real face does.", "method": {"PBEsol": "Plane-wave PAW in the DFT code, with a cutoff of 420 eV (the middle of a smooth one), 3 × 3 k-points centred on Γ, Gaussian smearing of 0.15 eV extrapolated to zero, and a dipole correction. Spin is collinear, with a free moment. Each site and saddle is converged to 0.03 eV/Å on DFT's own forces, and each saddle's DFT curvature along its path is negative or nearly zero, unless a doubt says otherwise. Forces had an SCF tolerance of 1e-6 eV an atom, which is looser than the default. Each energy had the default, and the program's search for lower electronic states. In a magnetic slab that search keeps the order of the slab's moments.", "r²SCAN+rVV10": "Converged in the same way at its own lattice constant (+0.2%), with a cutoff of 570 eV. PBEsol's points didn't give its barriers, so it had a search of its own, from those paths.", "RPBE": "Converged in the same way at its own lattice constant (+1.9%), with a cutoff of 420 eV. Its points began at PBEsol's, and it had no search of its own for other sites or paths.", "search": "The learned potential PET-MAD-S v1.6.0, corrected to this case's 19 PBEsol points, proposed the structures. From 6 unlike places it found 3 sites and traced 2 paths between sites, and 6 exchanges with one surface atom, of which DFT followed the lowest if it came within about 0.6 eV of the hops. Every energy here is DFT's, but which sites a saddle joins, and the stability of each point in other directions, rest on that corrected potential. An exchange that DFT didn't follow can still end far below the adatom's lowest site.", "left_out": "The energies have no zero-point or thermal part, and no spin–orbit coupling. The cell is neutral, and the surface has no defects but those named."}, "known_errors": ["No measurement on a strained, capped, alloyed or partly covered metal was compared. Against 87 measured barriers on flat faces, mostly of metals, r²SCAN+rVV10's median error is 26% (0.08 eV), more often too high than too low, which misses our mark of 20%. Between cases that share an adatom or a substrate and differ by over 0.1 eV, it has the right order in 169 of 186 pairs, with a mean error of 47% of the mean difference. The measurements have errors too, and those of different laboratories sometimes differ severalfold. On the 67 that all three have, the median errors are 25% in r²SCAN+rVV10, 26% in PBEsol and 19% in RPBE.", "Against 26 measured adsorption energies of metal atoms, nearly all on metals, r²SCAN+rVV10's median error is 26% (0.53 eV; always guessing the measured median gives 15%), and it binds too strongly in 21. That misses our mark of 10%.", "A harder search from other starts, begun on another potential, was made for 24 random cases of this sort. It changed none of 31 barriers by over 0.03 eV, and 2 more had a value in only one of the searches. Rearranged structures are only met by chance, and it met one over 0.1 eV below the usual search's lowest in 1 of those cases. In one its lowest site was 1.6 eV (20%) higher.", "In 15 random cases on flat metals, two more layers with a finer k-mesh and more vacuum changed barriers by a mean of 0.01 eV (2% of their mean size) and at most 0.03 eV, and adsorption energies by a mean of 0.04 eV (1% or less of their mean size) and at most 0.14 eV. In 1 case the larger cell gave no barrier. In one more the two cells' lowest sites were unlike structures, 2.8 eV apart.", "In 11 random cases on flat metals, a wider cell changed barriers by a mean of 0.01 eV (3% of their mean size) and at most 0.07 eV, and adsorption energies by a mean of 0.04 eV (1% of their mean size) and at most 0.11 eV. In one more the two cells' lowest sites were unlike structures, 1.1 eV apart."], "meanings": "An adsorption energy is from the clean slab and the free atom, and is negative where the atom binds. A barrier for hopping is the highest saddle on the lowest route that was found from the adatom's lowest site to a copy of it, less that site's energy. A structure counts as rearranged, and not as a site, if an atom of the slab has left its place, or if the adatom lies over 2 Å below where it would touch the slab from above (by covalent radii).", "doubts": ["Some of these results are doubtful; see the notes after them."], "energies_eV": {"barrier for hopping, in the easiest direction": {"PBEsol": 0.035, "r²SCAN+rVV10": 0.023, "RPBE": 0.064}, "adsorption energy": {"PBEsol": -3.064, "r²SCAN+rVV10": -2.707, "RPBE": -2.0}}, "agreement_between_methods": ["The barrier for hopping spans 0.041 eV among these 3 methods, or 101% of their mean size.", "The adsorption energy spans 1.064 eV among these 3 methods, or 41% of their mean size.", "They agree on the sign of each energy that more than one of them gives."], "rates_per_second": {"about": "At 25, 100, 250 and 400 °C, for crossing one copy of that saddle from the site that its barrier counts from, by transition-state theory with no tunnelling or recrossing. Every method takes PBEsol's prefactors, which treat the adatom alone, on a held slab, as a quantum harmonic oscillator. The prefactors haven't been checked against measurements, and an error of 0.1 eV in a barrier changes a rate 49-fold at 25 °C and 5.6-fold at 400 °C.", "hopping, in the easiest direction": {"prefactor": "1.5e12, 1.5e12, 1.5e12, 1.5e12 (from vibrations of 1.3, 3.1 and 4.8 THz at the site, and 2.7 and 4.7 THz across the saddle)", "note": "The barrier is under 3 kT from 25 °C in PBEsol, r²SCAN+rVV10 and RPBE. The motion is then no longer by separate hops, and the rate is only a scale.", "PBEsol": "3.9e11, 5.1e11, 6.9e11, 8.2e11", "r²SCAN+rVV10": "6.2e11, 7.4e11, 9.0e11, 1.0e12", "RPBE": "1.3e11, 2.1e11, 3.6e11, 5.0e11", "fastest_over_slowest": "4.9, 3.6, 2.5, 2"}}, "routes_in_PBEsol": {"barrier for hopping, in the easiest direction": "Routes of this height span the whole plane. On the corrected potential one of them has 4 moves, of 0.7, 0.7, 0.9 and 0.9 Å, and advances by (-1.4, 2.4) Å."}, "sites_and_saddles_in_PBEsol": {"lowest site": {"place": "a bridge", "nearest_neighbours_A": "2 Ag at 2.57, 1 Ag at 2.83, 1 Ag at 2.97", "height_over_the_clean_slab's_outermost_atom_A": 1.94, "most_displaced_atom_of_the_slab": "Ag, by 0.25 Å", "adatom's_Bader_charge_e": 0.13, "adatom's_Hirshfeld_moment_muB": 2.45, "cell's_moment_muB": 2.94, "change_in_the_work_function_eV": -0.33, "atoms_around_the_adatom_A": "Ru 0.00 0.00 0.00; Ag 0.86 -1.22 -2.09; Ag -0.63 1.35 -2.09; Ag -1.92 -1.11 -1.76; Ag 2.11 1.22 -1.71; Ag -0.59 -3.55 -1.93; Ag -3.37 1.26 -1.93"}, "saddle of the hop": {"energy_over_the_lowest_site_eV": 0.035, "place": "0.2 Å from an hcp hollow (above an atom of the second layer)", "nearest_neighbours_A": "1 Ag at 2.59, 1 Ag at 2.60, 1 Ag at 2.67", "height_over_the_clean_slab's_outermost_atom_A": 1.98, "most_displaced_atom_of_the_slab": "Ag, by 0.11 Å", "adatom's_Bader_charge_e": 0.14, "adatom's_Hirshfeld_moment_muB": 2.51, "cell's_moment_muB": 2.98, "change_in_the_work_function_eV": -0.35, "adatom's_rough_share_of_the_motion_along_the_path": 0.71, "atoms_around_the_adatom_A": "Ru 0.00 0.00 0.00; Ag 0.22 -1.55 -2.07; Ag -1.23 0.96 -2.07; Ag 1.59 0.92 -1.94; Ag -2.54 -1.46 -1.88; Ag 2.97 -1.48 -1.95; Ag 0.20 3.32 -1.95"}, "other site 1": {"energy_over_the_lowest_site_eV": 0.009, "place": "an fcc hollow (above no atom of the second layer)", "nearest_neighbours_A": "3 Ag at 2.61", "height_over_the_clean_slab's_outermost_atom_A": 1.97, "most_displaced_atom_of_the_slab": "Ag, by 0.08 Å", "adatom's_Bader_charge_e": 0.14, "adatom's_Hirshfeld_moment_muB": 2.49, "cell's_moment_muB": 2.95, "change_in_the_work_function_eV": -0.35, "atoms_around_the_adatom_A": "Ru 0.00 0.00 0.00; Ag 0.00 1.65 -2.02; Ag 1.43 -0.83 -2.02; Ag -1.43 -0.83 -2.02; Ag 2.76 1.59 -1.91; Ag -2.76 1.59 -1.91; Ag 0.00 -3.19 -1.91"}}, "in_the_other_searches": {"r²SCAN+rVV10": {"lowest site": {"place": "an fcc hollow (above no atom of the second layer)", "nearest_neighbours_A": "3 Ag at 2.69", "size_of_the_adatom's_moment_muB": 2.88}, "saddle of the easiest hop": {"place": "0.4 Å from a bridge", "nearest_neighbours_A": "2 Ag at 2.65, 1 Ag at 2.83", "size_of_the_adatom's_moment_muB": 2.87}}}, "clean_surface": {"work_function_eV": {"PBEsol": 4.76, "r²SCAN+rVV10": 4.68, "RPBE": 4.41}, "top_layer's_d_band_centre_from_the_Fermi_level_eV": {"PBEsol": {"Ag": -4.13}}, "largest_Hirshfeld_moment_of_an_atom_muB": {"PBEsol": 0.0, "r²SCAN+rVV10": 0.27, "RPBE": 0.0}}, "free_atom": {"moment_muB": {"PBEsol": 4.0, "r²SCAN+rVV10": 4.0, "RPBE": 4.0}}, "notes_on_the_results": {"doubts": ["The clean slab is magnetic in r²SCAN+rVV10 (up to 0.27 μB on an atom), but not in PBEsol and RPBE. That magnetism may be an error of the functional, which its values then carry."]}, "run_times": ["r²SCAN+rVV10 relaxation of a bulk metal in the DFT code (1 atoms): 10 s on 8 vCPUs (AMD EPYC).", "r²SCAN+rVV10 relaxation of a clean slab (80 atoms): 1,376 s on 16 vCPUs (AMD EPYC).", "PBEsol relaxation of a bulk metal in the DFT code (1 atoms): 7 s on 8 vCPUs (AMD EPYC).", "PBEsol relaxation of a clean slab, 2 runs (80 atoms): 58 to 284 s each on 16 vCPUs (AMD EPYC).", "search for sites and paths on the learned potential PET-MAD-S v1.6.0 (81 atoms): 405 s on 8 vCPUs (AMD EPYC).", "PBEsol single points that steer the search in the DFT code, 5 runs (81 atoms): 13 to 23 s each on one H100.", "search for sites and paths on the learned potential PET-MAD-S v1.6.0, corrected to the DFT points so far, 4 runs (81 atoms): 123 to 449 s each on 8 vCPUs (AMD EPYC, Intel Xeon).", "PBEsol points that settle a minimum, and its search for lower states, in the DFT code, 3 runs (81 atoms): 33 to 58 s each on one H100.", "PBEsol points that settle a saddle, and its search for lower states, in the DFT code, 2 runs (81 atoms): 47 to 55 s each on one H100.", "PBEsol single point of a clean slab, with the search for lower states, in the DFT code (80 atoms): 21 s on one H100.", "PBEsol states of a free atom in the DFT code (1 atoms): 14 s on 8 vCPUs (AMD EPYC).", "PBEsol single points for the adatom's vibrations in the DFT code, 2 runs (81 atoms): 51 to 61 s each on one H100.", "r²SCAN+rVV10 single point of a clean slab, with the search for lower states, in the DFT code (80 atoms): 51 s on one H100.", "r²SCAN+rVV10 states of a free atom in the DFT code (1 atoms): 60 s on 8 vCPUs (AMD EPYC).", "r²SCAN+rVV10 points that settle a minimum, and its search for lower states, in the DFT code, 3 runs (81 atoms): 74 to 101 s each on one H100.", "r²SCAN+rVV10 points that settle a saddle, and its search for lower states, in the DFT code, 2 runs (81 atoms): 80 to 156 s each on one H100.", "search for sites and paths on the learned potential PET-OMat-S v1.0.0, corrected to the DFT points so far (81 atoms): 212 s on 8 vCPUs (AMD EPYC).", "r²SCAN+rVV10 single points that steer the search in the DFT code, 3 runs (81 atoms): 44 to 49 s each on one H100.", "RPBE relaxation of a bulk metal in the DFT code (1 atoms): 8 s on 8 vCPUs (AMD EPYC).", "RPBE relaxation of a clean slab, 2 runs (80 atoms): 76 to 295 s each on 16 vCPUs (AMD EPYC).", "RPBE single point of a clean slab, with the search for lower states, in the DFT code (80 atoms): 27 s on one H100.", "RPBE states of a free atom in the DFT code (1 atoms): 16 s on 8 vCPUs (AMD EPYC).", "RPBE points that settle a minimum, and its search for lower states, in the DFT code, 3 runs (81 atoms): 45 to 66 s each on one H100.", "RPBE points that settle a saddle, and its search for lower states, in the DFT code, 2 runs (81 atoms): 85 to 87 s each on one H100."]}